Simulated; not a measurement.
{"formula": "Ba4Zr3TiO12", "space_group": "P4/mmm", "property": "surface energy and band edges", "of": {"face": "(0 0 1)", "terminations": ["BaO, with TiO2 at 1.93 Å beneath it as cut", "ZrO2, with BaO at 2.10 Å, ZrO2 at 4.22 Å, BaO at 6.33 Å and ZrO2 at 8.43 Å beneath it as cut"]}, "method": {"name": "r²SCAN on a slab, with HSE06 for the band edges that are marked so", "program": "dft", "known_error": "In our tests on ten faces, ionisation energies were on average 0.4 eV off in HSE06 and 0.8 in r²SCAN, and up to 1.1 and 1.7 too low (MgO), and seven faces' affinities 0.3 and 0.4 eV off on average, and up to 0.9 and 1.2; the surface energy is untested."}, "notes": ["The band edges are the crystal's own, and leave out the face's states in the gap, which either side may hold.", "The cut breaks 23.1 Ba–O (2.98 Å) and 5.8 Zr–O (2.14 Å) bonds per nm², for the two new faces together.", "The slab's two sides differ, so its energy and stress are their means, and any pair of numbers is in the order of the terminations.", "The slab is bare and stoichiometric. A learned potential (PET-OMat) chose its cut and starting positions, from which r²SCAN relaxed it, with its middle held. A reconstruction may have been missed.", "The remaining notes are on the crystal's structure and ground state.", "The gap in r²SCAN is typically 20 to 30% too narrow, by our tests."], "caution": "Some of these results are doubtful; see the notes after them.", "values": {"mean_surface_energy_J_per_m2": 1.06, "ionisation_energy_eV": [3.42, 5.61], "electron_affinity_eV": [1.18, 3.37], "ionisation_energy_hse06_eV": [4.08, 6.23], "electron_affinity_hse06_eV": [0.75, 2.9], "filled_surface_states_above_valence_top_eV": 0.7, "empty_surface_states_below_conduction_bottom_eV": 0.19, "mean_tensile_surface_stress_averaged_over_directions_N_per_m": 1.6, "outer_atoms_move_out_from_slab_middle_A": [{"Ba": -0.13, "O": -0.02}, {"O": -0.07, "Zr": -0.11}]}, "structure": {"cell": {"a": 4.165, "c": 16.566}, "sites": [["Ba", "2g", 0, 0, 0.1278], ["Ba", "2g", 0, 0, 0.3831], ["Zr", "1c", 0.5, 0.5, 0], ["Zr", "2h", 0.5, 0.5, 0.2546], ["Ti", "1d", 0.5, 0.5, 0.5], ["O", "2e", 0, 0.5, 0.5], ["O", "2f", 0, 0.5, 0], ["O", "2h", 0.5, 0.5, 0.1276], ["O", "2h", 0.5, 0.5, 0.3836], ["O", "4i", 0, 0.5, 0.2544]], "relaxed_in": "r²SCAN", "starting_structure": "a calculated one from the Materials Project", "slab": {"atoms": 40, "thickness_A": 33.1, "surface_cell": {"a": 4.16, "b": 4.16, "gamma": 90.0}}}, "ground_state": {"method": "r²SCAN", "program": "dft", "energy_above_hull_meV_per_atom": 12, "magnetic_order": "none"}, "notes_on_the_results": {"notes": ["Relaxed in a learned potential, the crystal itself gains a little by distorting, which may have lowered this surface energy by up to 0.08 J/m².", "The lowest of the face's empty states lies only 1.37 eV under the lower of the two vacuum levels. If it's on that side, it may reach well outside the face."]}, "run_times": {"this_property": ["The learned potential PET-OMat, first guess at the structure, which DFT may not use (20 atoms): 13 s on 4 vCPUs (AMD EPYC).", "The learned potential PET-OMat, screening and relaxations of candidate slabs, 3 runs (at most 128 atoms): from 47 s (1 face) to 5.6 min (14 faces) on 16 vCPUs, summing to 8.8 min.", "r²SCAN single point, 9 runs: from 9 s (20 atoms, 9 k-points, cell with vacuum) to 44 s (60 atoms, 3 k-points, cell with vacuum) on 4 vCPUs (AMD EPYC), summing to 3.5 min.", "r²SCAN single point, 15 runs: from 14 s (40 atoms, 36 k-points) to 4.8 min (200 atoms, 6 k-points, cell with vacuum) on 16 vCPUs, summing to 30 min.", "r²SCAN relaxation in a fixed cell (20 atoms, 16 k-points, cell with vacuum, 5 steps): 24 s on 4 vCPUs (AMD EPYC).", "r²SCAN relaxation in a fixed cell, 9 runs (cell with vacuum): from 25 s (60 atoms, 4 k-points, 5 steps) to 4.0 min (200 atoms, 2 k-points, 9 steps) on 16 vCPUs (AMD EPYC), summing to 14 min.", "r²SCAN single point with band energies, 5 runs (cell with vacuum): from 29 s (40 atoms, 25 k-points, bands at 23 k-points) to 13 min (200 atoms, 6 k-points, bands at 17 k-points) on 16 vCPUs (AMD EPYC), summing to 31 min.", "r²SCAN single point with band energies (20 atoms, 36 k-points, bands at 1 k-point): 10 s on 4 vCPUs (AMD EPYC).", "HSE06 single point with band energies (20 atoms, 36 k-points, bands at 2 k-points): 28 s on 16 vCPUs (AMD EPYC).", "HSE06 single point, 3 runs (cell with vacuum): from 68 s (20 atoms, 9 k-points) to 16 min (60 atoms, 3 k-points) on 16 vCPUs (AMD EPYC), summing to 28 min.", "HSE06 single point, 2 runs (120 atoms, 2 k-points, cell with vacuum): 35 to 45 min each on 32 vCPUs (Intel Xeon).", "Together these used 73 vCPU-hours.", "These runs were for 5 cuts of its faces together."]}}